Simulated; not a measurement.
{"formula": "Sr6GeN2", "space_group": "C2/m", "property": "electric field gradients and quadrupole couplings", "method": {"name": "r²SCAN+rVV10", "program": "dft", "known_error": "In our tests on 74 crystals, none a known magnet or with a U, 83 quadrupole couplings lay typically 10% from the measured ones, but small ones can be far off, and in four salts with nearly degenerate d orbitals Fe's Mössbauer splittings were mostly 1.6 to 3 times too large."}, "notes": ["The gradients are for atoms at rest. Vzz is the tensor's principal value of largest size. A coupling is the size of eQVzz/h, for the isotope's tabulated quadrupole moment Q (Stone, IAEA, INDC(NDS)-0833, 2021). A site's number counts its element's sites in the structure's order.", "The gradients are those of the magnetic state, whose order, uneven filling of the orbitals or slight distortion can give a site a gradient or an asymmetry that the structure's symmetry forbids. Where it makes a site's atoms differ, the largest is given. An NQR line leaves out the hyperfine field of that order, which would split it.", "The remaining notes are on the crystal's structure and ground state.", "r²SCAN+rVV10 can choose the wrong magnetic order, or give one to a crystal that really has none."], "caution": "Some of these results are doubtful; see the notes after them.", "structure": {"cell": {"a": 13.427, "b": 5.295, "c": 9.401, "beta": 123.09}, "sites": [["Sr", "4i", 0.0252, 0, 0.6875], ["Sr", "4i", 0.2861, 0, 0.4162], ["Sr", "4i", 0.3391, 0, 0.8957], ["Ge", "2a", 0, 0, 0], ["N", "4i", 0.1778, 0, 0.5818]], "relaxed_in": "r²SCAN+rVV10", "starting_structure": "a calculated one from the Alexandria database"}, "values": {"sites": {"Sr1": {"Vzz_1e21_V_per_m2": 9.29, "asymmetry": 0.5, "isotope": "87Sr", "quadrupole_coupling_size_MHz": 68.5, "highest_NQR_line_MHz": 11.2}, "Sr2": {"Vzz_1e21_V_per_m2": 12.8, "asymmetry": 0.73, "isotope": "87Sr", "quadrupole_coupling_size_MHz": 94.2, "highest_NQR_line_MHz": 15.0}, "Sr3": {"Vzz_1e21_V_per_m2": 9.14, "asymmetry": 0.85, "isotope": "87Sr", "quadrupole_coupling_size_MHz": 67.4, "highest_NQR_line_MHz": 10.6}, "Ge": {"Vzz_1e21_V_per_m2": 6.82, "asymmetry": 0.83, "isotope": "73Ge", "quadrupole_coupling_size_MHz": 32.3, "highest_NQR_line_MHz": 5.07}, "N": {"Vzz_1e21_V_per_m2": -1.28, "asymmetry": 0.36, "Vzz_axis": "towards a neighbouring Sr", "isotope": "14N", "quadrupole_coupling_size_MHz": 0.631, "highest_NQR_line_MHz": 0.53}}}, "ground_state": {"method": "r²SCAN+rVV10", "program": "dft", "energy_above_hull_meV_per_atom": 85, "magnetic_order": "antiferromagnetic"}, "notes_on_the_results": {"notes": ["By Löwdin's projections, N's p orbital along the axis of Vzz holds 1.44 electrons, and the two across it 1.40 each on average. These counts move charge from anions to cations, so they compare only between sites with like neighbours, and to about 0.03 electron. In our tests an imbalance of under 0.2 electron followed the gradient poorly.", "Where the asymmetry is near 1, Vzz's sign and axis say little.", "The remaining notes are on the crystal's structure and ground state.", "Each spin is spread over several atoms or lies between them. The spin density's absolute value adds up to 1.49 μB per formula unit, and the moments within atomic spheres, without their signs, to 0.12. The state that counts as parallel spins has a net moment of 1.70 μB per formula unit.", "Another opposed order of its spins, which wasn't relaxed, may lie as low, and would have somewhat different moments and bands."]}, "run_times": {"this_property": ["r²SCAN+rVV10 single point with electric field gradients (18 atoms, 180 k-points, spin-polarised): 8.4 min on 4 vCPUs (Intel Xeon).", "r²SCAN+rVV10 single point (18 atoms, 180 k-points, spin-polarised): 24 min on 4 vCPUs (Intel Xeon).", "Together these used 2.1 vCPU-hours."]}}